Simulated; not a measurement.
{"material": "monolayer BiOBr on Pt₃Sn(111)", "family": "contacts to monolayer semiconductors", "design": {"channel": "BiOBr", "contact": "Pt3Sn", "face": null}, "system": "monolayer BiOBr on Pt₃Sn(111)", "channel": "BiOBr", "contact": "Pt₃Sn", "contact_structure": "L1₂", "contact_face": "(111)", "method": "One unstrained sheet on a slab of the contact, relaxed in r²SCAN+rVV10 by our DFT code, with 0.1 eV of Gaussian smearing, from a structure that the learned potential PET-MAD had chosen and relaxed. The Fermi level and the electrostatic potential are from r²SCAN+rVV10 single points in our DFT code. The work of separation is from r²SCAN+rVV10 single points on the whole and its two parts, in our DFT code. The free sheet's HSE06 band edges, from our DFT code, with spin–orbit shifts from HSE06 runs with and without the coupling in our DFT code, are placed by the electrostatic potential at the sheet's innermost atoms. The values are the cells' weighted mean. The check against measurements used spin–orbit shifts from r²SCAN+rVV10 in VASP, and wasn't repeated with the shifts that are used here.", "check_against_measurements": {"summary": "Against published spectra of 18 monolayers on clean conductors (such as those of Bruix et al.), hole barriers were 0.20 eV off (root mean square, and 0.64 at worst), and the change from one channel to another 0.13 eV off, while three monolayer transistors' electron barriers (Xing et al. and Liu et al.) were 0.16 to 0.63 eV under the calculated ones. The change from one contact to another is much less sure: in those spectra it was 0.23 eV off, no better than predicting no change (0.20), and in devices, mostly of thicker flakes that were calculated as one sheet, it was 0.34 eV off against 0.42, a gain that rests on one laboratory's series, with only 5 of 14 large calculated changes measured at half their size or more. One more measured contact gave no result, as its relaxation didn't settle. A later comparison, with one spectrum each of MoSSe, WSSe, PtTe₂, phosphorene, arsenene and PbI₂ (such as that of Sakano et al.), was worse: their hole barriers were 0.38 eV off (0.73 for phosphorene), and a change of channel 0.41 eV, against 0.73 for predicting none. Beyond those, only the dichalcogenides of Mo and W, PtSe₂, InSe and GaSe were compared. The other properties, the metallic compounds and most of the other contacts weren't.", "properties": {"electron barrier": {"bar": "missed, with an error of 0.23 eV in a change of contact in spectra, against 0.20 for predicting no change, though it met the bar in devices and, over all the spectra, for a change of channel", "least_change_taken_as_resolved": "0.45 eV"}, "hole barrier": {"bar": "missed, with an error of 0.23 eV in a change of contact in spectra, against 0.20 for predicting no change, though it met the bar in devices and, over all the spectra, for a change of channel", "least_change_taken_as_resolved": "0.45 eV"}}, "failed": {"a barrier's change between two contacts, against spectra": "an error in a change of 0.23 eV, against a bar of 0.40 and 0.20 for predicting no change, though it beat that against devices"}}, "limits": "This is an ideal, clean and static contact to an undoped sheet, unlike a metal that is evaporated straight onto one. The free sheet's edges are moved rigidly, which leaves out the contact's screening of the gap and the mixing of their states. Barriers read from transistors can be far lower. Only pure Fe, Co and Ni have spin, and no charge density wave is looked for, though a contact's free top layer can relax into one. The sheet can shift one thin slab's work function by up to about 0.3 eV.", "definitions": "The electron barrier is the sheet's conduction edge less the Fermi level, and the hole barrier the Fermi level less its valence edge. The spacing is between the two facing planes of atoms. The work of separation parts the two without letting either relax.", "free_sheet": {"structure": "matlockite type", "lattice_A": [3.898, 3.898], "ionisation_energy_eV": 7.879, "electron_affinity_eV": 4.886}, "values": {"electron_barrier_eV": -0.002, "hole_barrier_eV": 2.995, "work_function_of_slab_underside_eV": 5.256, "vacuum_level_change_on_adding_sheet_eV": -0.336, "rigid_work_of_separation_J_per_m2": 0.351, "spacing_between_outer_planes_A": 3.325}, "cells": [{"contact_thickness": "4 planes", "contact_strains": [0.0104, -0.0277], "area_A2": 136.78, "weight": 0.5, "values": {"electron_barrier_eV": -0.025, "hole_barrier_eV": 3.018, "work_function_of_slab_underside_eV": 5.25, "vacuum_level_change_on_adding_sheet_eV": -0.353, "rigid_work_of_separation_J_per_m2": 0.356, "spacing_between_outer_planes_A": 3.304}, "largest_force_eV_per_A": 0.011, "structure_from_learned_potential": {"cell_A": [[3.898, 3.898, 0.0], [-19.492, 15.594, 0.0], [0.0, 0.0, 30.155]], "symbols": ["Bi", "Br", "Bi", "O", "O", "Br", "Bi", "Br", "Bi", "O", "O", "Br", "Bi", "Br", "Bi", "O", "O", "Br", "Bi", "Br", "Bi", "O", "O", "Br", "Bi", "Br", "Bi", "O", "O", "Br", "Bi", "Br", "Bi", "O", "O", "Br", "Bi", "Br", "Bi", "O", "O", "Br", "Bi", "Br", "Bi", "O", "O", "Br", "Bi", "Br", "Bi", "O", "O", "Br", "Pt", "Pt", "Pt", "Pt", "Pt", "Pt", "Pt", "Pt", "Pt", "Pt", "Pt", "Pt", "Pt", "Pt", "Pt", "Sn", "Sn", "Sn", "Sn", "Sn", "Pt", "Pt", "Pt", "Pt", "Pt", "Pt", "Pt", "Pt", "Pt", "Pt", "Pt", "Pt", "Pt", "Pt", "Pt", "Sn", "Sn", "Sn", "Sn", "Sn", "Pt", "Pt", "Pt", "Pt", "Pt", "Pt", "Pt", "Pt", "Pt", "Pt", "Pt", "Pt", "Pt", "Pt", "Pt", "Sn", "Sn", "Sn", "Sn", "Sn", "Pt", "Pt", "Pt", "Pt", "Pt", "Pt", "Pt", "Pt", "Pt", "Pt", "Pt", "Pt", "Pt", "Pt", "Pt", "Sn", "Sn", "Sn", "Sn", "Sn"], "positions_A": [[-20.405, 24.185, 21.512], [-18.461, 26.138, 23.11], [-18.422, 26.098, 19.022], [-20.391, 26.119, 20.219], [-18.435, 24.17, 20.271], [-20.329, 24.158, 17.382], [-16.492, 20.261, 21.563], [-14.544, 22.207, 23.155], [-14.546, 22.208, 19.064], [-16.493, 22.209, 20.298], [-14.547, 20.256, 20.291], [-16.491, 20.211, 17.369], [-16.496, 24.17, 21.554], [-14.557, 26.127, 23.142], [-14.534, 26.103, 19.056], [-16.488, 26.115, 20.275], [-14.543, 24.158, 20.293], [-16.505, 24.186, 17.386], [-12.579, 16.358, 21.524], [-10.621, 18.296, 23.12], [-10.656, 18.328, 19.023], [-12.588, 18.312, 20.266], [-10.639, 16.372, 20.239], [-12.549, 16.382, 17.3], [-12.585, 20.252, 21.547], [-10.634, 22.198, 23.143], [-10.657, 22.217, 19.046], [-12.596, 22.209, 20.29], [-10.639, 20.262, 20.272], [-12.62, 20.264, 17.408], [-8.691, 12.461, 21.452], [-6.736, 14.403, 23.066], [-6.756, 14.422, 18.94], [-8.687, 14.414, 20.199], [-6.757, 12.462, 20.171], [-8.723, 12.468, 17.196], [-8.674, 16.357, 21.482], [-6.722, 18.297, 23.085], [-6.756, 18.336, 18.986], [-8.683, 18.324, 20.239], [-6.738, 16.363, 20.192], [-8.689, 16.398, 17.382], [-4.808, 8.58, 21.468], [-2.867, 10.537, 23.08], [-2.84, 10.506, 18.955], [-4.803, 10.512, 20.179], [-2.846, 8.581, 20.222], [-4.81, 8.596, 17.248], [-4.806, 12.467, 21.44], [-2.856, 14.417, 23.05], [-2.852, 14.406, 18.947], [-4.807, 14.415, 20.176], [-2.849, 12.463, 20.185], [-4.827, 12.421, 17.319], [-14.046, 14.075, 14.15], [-8.634, 12.376, 14.24], [-7.03, 6.964, 14.168], [-1.571, 5.477, 14.186], [-0.038, -0.062, 14.192], [-11.317, 13.301, 14.162], [-9.72, 7.892, 14.176], [-4.288, 6.291, 14.157], [1.169, 4.729, 14.161], [-16.757, 14.894, 14.165], [-12.12, 16.043, 14.21], [-10.686, 10.533, 14.163], [-5.17, 9.004, 14.215], [-3.539, 3.539, 14.161], [-17.673, 17.567, 14.165], [-13.314, 11.351, 14.326], [-7.793, 9.785, 14.303], [-2.347, 8.211, 14.323], [-0.814, 2.769, 14.33], [-14.822, 16.814, 14.33], [-13.255, 17.153, 11.874], [-11.695, 11.695, 11.874], [-6.238, 10.136, 11.874], [-4.678, 4.678, 11.874], [0.78, 3.119, 11.874], [-14.424, 12.475, 11.874], [-8.966, 10.916, 11.874], [-3.509, 9.356, 11.874], [-1.949, 3.898, 11.874], [-15.984, 17.933, 11.874], [-15.204, 15.204, 11.874], [-9.746, 13.645, 11.874], [-8.187, 8.187, 11.874], [-2.729, 6.627, 11.874], [-1.17, 1.17, 11.874], [-12.475, 14.424, 11.925], [-10.916, 8.966, 11.925], [-5.458, 7.407, 11.925], [0.0, 5.848, 11.925], [-17.933, 15.984, 11.925], [-16.374, 16.374, 9.575], [-10.916, 14.814, 9.575], [-9.356, 9.356, 9.575], [-3.898, 7.797, 9.575], [-2.339, 2.339, 9.575], [-13.645, 15.594, 9.575], [-12.085, 10.136, 9.575], [-6.627, 8.577, 9.575], [-1.17, 7.017, 9.575], [0.39, 1.559, 9.575], [-14.424, 18.323, 9.575], [-12.865, 12.865, 9.575], [-7.407, 11.306, 9.575], [-5.848, 5.848, 9.575], [-0.39, 4.288, 9.575], [-15.594, 13.645, 9.534], [-10.136, 12.085, 9.534], [-4.678, 10.526, 9.534], [-3.119, 5.068, 9.534], [2.339, 3.509, 9.534], [0.0, 0.0, 7.29], [-14.034, 14.034, 7.29], [-8.577, 12.475, 7.29], [-7.017, 7.017, 7.29], [-1.559, 5.458, 7.29], [-16.763, 14.814, 7.29], [-11.306, 13.255, 7.29], [-9.746, 7.797, 7.29], [-4.288, 6.238, 7.29], [1.17, 4.678, 7.29], [-17.543, 17.543, 7.29], [-12.085, 15.984, 7.29], [-10.526, 10.526, 7.29], [-5.068, 8.966, 7.29], [-3.509, 3.509, 7.29], [-14.814, 16.763, 7.0], [-13.255, 11.306, 7.0], [-7.797, 9.746, 7.0], [-2.339, 8.187, 7.0], [-0.78, 2.729, 7.0]]}, "structure_after_dft": {"cell_A": [[3.898, 3.898, 0.0], [-19.492, 15.594, 0.0], [0.0, 0.0, 30.155]], "symbols": ["Bi", "Br", "Bi", "O", "O", "Br", "Bi", "Br", "Bi", "O", "O", "Br", "Bi", "Br", "Bi", "O", "O", "Br", "Bi", "Br", "Bi", "O", "O", "Br", "Bi", "Br", "Bi", "O", "O", "Br", "Bi", "Br", "Bi", "O", "O", "Br", "Bi", "Br", "Bi", "O", "O", "Br", "Bi", "Br", "Bi", "O", "O", "Br", "Bi", "Br", "Bi", "O", "O", "Br", "Pt", "Pt", "Pt", "Pt", "Pt", "Pt", "Pt", "Pt", "Pt", "Pt", "Pt", "Pt", "Pt", "Pt", "Pt", "Sn", "Sn", "Sn", "Sn", "Sn", "Pt", "Pt", "Pt", "Pt", "Pt", "Pt", "Pt", "Pt", "Pt", "Pt", "Pt", "Pt", "Pt", "Pt", "Pt", "Sn", "Sn", "Sn", "Sn", "Sn", "Pt", "Pt", "Pt", "Pt", "Pt", "Pt", "Pt", "Pt", "Pt", "Pt", "Pt", "Pt", "Pt", "Pt", "Pt", "Sn", "Sn", "Sn", "Sn", "Sn", "Pt", "Pt", "Pt", "Pt", "Pt", "Pt", "Pt", "Pt", "Pt", "Pt", "Pt", "Pt", "Pt", "Pt", "Pt", "Sn", "Sn", "Sn", "Sn", "Sn"], "positions_A": [[-20.384, 24.175, 21.579], [-18.435, 26.123, 23.168], [-18.43, 26.118, 19.083], [-20.377, 26.125, 20.324], [-18.436, 24.169, 20.327], [-20.363, 24.173, 17.498], [-16.484, 20.269, 21.584], [-14.536, 22.216, 23.172], [-14.536, 22.222, 19.084], [-16.492, 22.213, 20.331], [-14.536, 20.269, 20.332], [-16.502, 20.242, 17.482], [-16.486, 24.17, 21.582], [-14.542, 26.118, 23.172], [-14.531, 26.117, 19.074], [-16.487, 26.117, 20.332], [-14.54, 24.161, 20.332], [-16.513, 24.161, 17.503], [-12.58, 16.367, 21.573], [-10.627, 18.32, 23.162], [-10.644, 18.325, 19.068], [-12.576, 18.324, 20.325], [-10.636, 16.374, 20.311], [-12.556, 16.401, 17.458], [-12.583, 20.268, 21.579], [-10.629, 22.22, 23.167], [-10.638, 22.218, 19.075], [-12.587, 22.221, 20.326], [-10.629, 20.277, 20.325], [-12.573, 20.283, 17.514], [-8.687, 12.472, 21.56], [-6.742, 14.418, 23.153], [-6.737, 14.425, 19.048], [-8.692, 14.415, 20.309], [-6.742, 12.469, 20.309], [-8.722, 12.455, 17.435], [-8.684, 16.37, 21.561], [-6.736, 18.315, 23.155], [-6.735, 18.323, 19.063], [-8.683, 18.323, 20.317], [-6.74, 16.363, 20.306], [-8.689, 16.357, 17.504], [-4.79, 8.579, 21.572], [-2.838, 10.534, 23.162], [-2.84, 10.522, 19.06], [-4.785, 10.528, 20.313], [-2.835, 8.583, 20.321], [-4.778, 8.614, 17.465], [-4.793, 12.476, 21.563], [-2.842, 14.426, 23.156], [-2.837, 14.417, 19.067], [-4.794, 14.42, 20.304], [-2.835, 12.48, 20.317], [-4.779, 12.459, 17.491], [-14.034, 14.071, 14.139], [-8.6, 12.465, 14.161], [-7.014, 7.034, 14.146], [-1.568, 5.479, 14.146], [-0.009, -0.0, 14.152], [-11.32, 13.28, 14.146], [-9.769, 7.812, 14.147], [-4.3, 6.26, 14.145], [1.149, 4.695, 14.146], [-16.782, 14.833, 14.146], [-12.078, 16.003, 14.158], [-10.563, 10.521, 14.145], [-5.074, 8.984, 14.154], [-3.512, 3.511, 14.149], [-17.574, 17.551, 14.142], [-13.263, 11.323, 14.276], [-7.814, 9.75, 14.272], [-2.339, 8.204, 14.276], [-0.794, 2.736, 14.277], [-14.829, 16.781, 14.274], [-13.255, 17.153, 11.82], [-11.695, 11.695, 11.82], [-6.238, 10.136, 11.82], [-4.678, 4.678, 11.82], [0.78, 3.119, 11.82], [-14.424, 12.475, 11.82], [-8.966, 10.916, 11.82], [-3.509, 9.356, 11.82], [-1.949, 3.898, 11.82], [-15.984, 17.933, 11.82], [-15.204, 15.204, 11.82], [-9.746, 13.645, 11.82], [-8.187, 8.187, 11.82], [-2.729, 6.627, 11.82], [-1.17, 1.17, 11.82], [-12.475, 14.424, 11.899], [-10.916, 8.966, 11.899], [-5.458, 7.407, 11.899], [0.0, 5.848, 11.899], [-17.933, 15.984, 11.899], [-16.374, 16.374, 9.524], [-10.916, 14.814, 9.524], [-9.356, 9.356, 9.524], [-3.898, 7.797, 9.524], [-2.339, 2.339, 9.524], [-13.645, 15.594, 9.524], [-12.085, 10.136, 9.524], [-6.627, 8.577, 9.524], [-1.17, 7.017, 9.524], [0.39, 1.559, 9.524], [-14.424, 18.323, 9.524], [-12.865, 12.865, 9.524], [-7.407, 11.306, 9.524], [-5.848, 5.848, 9.524], [-0.39, 4.288, 9.524], [-15.594, 13.645, 9.448], [-10.136, 12.085, 9.448], [-4.678, 10.526, 9.448], [-3.119, 5.068, 9.448], [2.339, 3.509, 9.448], [0.0, 0.0, 7.214], [-14.034, 14.034, 7.214], [-8.577, 12.475, 7.214], [-7.017, 7.017, 7.214], [-1.559, 5.458, 7.214], [-16.763, 14.814, 7.214], [-11.306, 13.255, 7.214], [-9.746, 7.797, 7.214], [-4.288, 6.238, 7.214], [1.17, 4.678, 7.214], [-17.543, 17.543, 7.214], [-12.085, 15.984, 7.214], [-10.526, 10.526, 7.214], [-5.068, 8.966, 7.214], [-3.509, 3.509, 7.214], [-14.814, 16.763, 6.996], [-13.255, 11.306, 6.996], [-7.797, 9.746, 6.996], [-2.339, 8.187, 6.996], [-0.78, 2.729, 6.996]]}}, {"contact_thickness": "5 planes", "contact_strains": [0.0104, -0.0277], "area_A2": 136.78, "weight": 0.5, "values": {"electron_barrier_eV": 0.021, "hole_barrier_eV": 2.972, "work_function_of_slab_underside_eV": 5.262, "vacuum_level_change_on_adding_sheet_eV": -0.32, "rigid_work_of_separation_J_per_m2": 0.346, "spacing_between_outer_planes_A": 3.346}, "largest_force_eV_per_A": 0.012, "structure_from_learned_potential": {"cell_A": [[3.898, 3.898, 0.0], [-19.492, 15.594, 0.0], [0.0, 0.0, 32.511]], "symbols": ["Bi", "Br", "Bi", "O", "O", "Br", "Bi", "Br", "Bi", "O", "O", "Br", "Bi", "Br", "Bi", "O", "O", "Br", "Bi", "Br", "Bi", "O", "O", "Br", "Bi", "Br", "Bi", "O", "O", "Br", "Bi", "Br", "Bi", "O", "O", "Br", "Bi", "Br", "Bi", "O", "O", "Br", "Bi", "Br", "Bi", "O", "O", "Br", "Bi", "Br", "Bi", "O", "O", "Br", "Pt", "Pt", "Pt", "Pt", "Pt", "Pt", "Pt", "Pt", "Pt", "Pt", "Pt", "Pt", "Pt", "Pt", "Pt", "Sn", "Sn", "Sn", "Sn", "Sn", "Pt", "Pt", "Pt", "Pt", "Pt", "Pt", "Pt", "Pt", "Pt", "Pt", "Pt", "Pt", "Pt", "Pt", "Pt", "Sn", "Sn", "Sn", "Sn", "Sn", "Pt", "Pt", "Pt", "Pt", "Pt", "Pt", "Pt", "Pt", "Pt", "Pt", "Pt", "Pt", "Pt", "Pt", "Pt", "Sn", "Sn", "Sn", "Sn", "Sn", "Pt", "Pt", "Pt", "Pt", "Pt", "Pt", "Pt", "Pt", "Pt", "Pt", "Pt", "Pt", "Pt", "Pt", "Pt", "Sn", "Sn", "Sn", "Sn", "Sn", "Pt", "Pt", "Pt", "Pt", "Pt", "Pt", "Pt", "Pt", "Pt", "Pt", "Pt", "Pt", "Pt", "Pt", "Pt", "Sn", "Sn", "Sn", "Sn", "Sn"], "positions_A": [[-20.404, 24.2, 23.868], [-18.46, 26.152, 25.467], [-18.42, 26.112, 21.377], [-20.39, 26.133, 22.574], [-18.434, 24.184, 22.626], [-20.329, 24.171, 19.736], [-16.492, 20.275, 23.918], [-14.543, 22.22, 25.511], [-14.545, 22.222, 21.419], [-16.493, 22.223, 22.653], [-14.546, 20.27, 22.646], [-16.489, 20.226, 19.724], [-16.495, 24.184, 23.909], [-14.556, 26.141, 25.498], [-14.533, 26.117, 21.41], [-16.487, 26.129, 22.63], [-14.542, 24.172, 22.648], [-16.504, 24.198, 19.741], [-12.577, 16.372, 23.878], [-10.618, 18.31, 25.476], [-10.653, 18.343, 21.378], [-12.586, 18.326, 22.621], [-10.637, 16.385, 22.594], [-12.551, 16.397, 19.659], [-12.583, 20.266, 23.902], [-10.632, 22.211, 25.5], [-10.656, 22.231, 21.401], [-12.595, 22.223, 22.645], [-10.637, 20.277, 22.628], [-12.616, 20.28, 19.762], [-8.689, 12.475, 23.806], [-6.734, 14.417, 25.421], [-6.755, 14.436, 21.292], [-8.685, 14.428, 22.552], [-6.756, 12.476, 22.524], [-8.722, 12.48, 19.546], [-8.672, 16.37, 23.836], [-6.72, 18.311, 25.441], [-6.754, 18.35, 21.34], [-8.681, 18.338, 22.594], [-6.736, 16.377, 22.545], [-8.69, 16.41, 19.735], [-4.806, 8.594, 23.823], [-2.867, 10.553, 25.435], [-2.837, 10.52, 21.31], [-4.801, 10.526, 22.533], [-2.845, 8.595, 22.577], [-4.808, 8.609, 19.604], [-4.804, 12.481, 23.794], [-2.855, 14.432, 25.406], [-2.85, 14.42, 21.3], [-4.805, 14.43, 22.528], [-2.848, 12.478, 22.539], [-4.823, 12.439, 19.672], [-14.044, 14.069, 16.5], [-8.637, 12.356, 16.596], [-7.027, 6.964, 16.519], [-1.57, 5.475, 16.537], [-0.04, -0.072, 16.545], [-11.311, 13.306, 16.512], [-9.72, 7.897, 16.524], [-4.286, 6.296, 16.506], [1.171, 4.732, 16.51], [-16.756, 14.9, 16.513], [-12.128, 16.044, 16.561], [-10.703, 10.528, 16.515], [-5.168, 9.006, 16.566], [-3.542, 3.54, 16.511], [-17.683, 17.565, 16.516], [-13.316, 11.357, 16.677], [-7.788, 9.779, 16.656], [-2.343, 8.212, 16.675], [-0.816, 2.772, 16.683], [-14.821, 16.812, 16.683], [-13.255, 17.153, 14.221], [-11.695, 11.695, 14.221], [-6.238, 10.136, 14.221], [-4.678, 4.678, 14.221], [0.78, 3.119, 14.221], [-14.424, 12.475, 14.221], [-8.966, 10.916, 14.221], [-3.509, 9.356, 14.221], [-1.949, 3.898, 14.221], [-15.984, 17.933, 14.221], [-15.204, 15.204, 14.221], [-9.746, 13.645, 14.221], [-8.187, 8.187, 14.221], [-2.729, 6.627, 14.221], [-1.17, 1.17, 14.221], [-12.475, 14.424, 14.266], [-10.916, 8.966, 14.266], [-5.458, 7.407, 14.266], [0.0, 5.848, 14.266], [-17.933, 15.984, 14.266], [-16.374, 16.374, 11.904], [-10.916, 14.814, 11.904], [-9.356, 9.356, 11.904], [-3.898, 7.797, 11.904], [-2.339, 2.339, 11.904], [-13.645, 15.594, 11.904], [-12.085, 10.136, 11.904], [-6.627, 8.577, 11.904], [-1.17, 7.017, 11.904], [0.39, 1.559, 11.904], [-14.424, 18.323, 11.904], [-12.865, 12.865, 11.904], [-7.407, 11.306, 11.904], [-5.848, 5.848, 11.904], [-0.39, 4.288, 11.904], [-15.594, 13.645, 11.894], [-10.136, 12.085, 11.894], [-4.678, 10.526, 11.894], [-3.119, 5.068, 11.894], [2.339, 3.509, 11.894], [0.0, 0.0, 9.582], [-14.034, 14.034, 9.582], [-8.577, 12.475, 9.582], [-7.017, 7.017, 9.582], [-1.559, 5.458, 9.582], [-16.763, 14.814, 9.582], [-11.306, 13.255, 9.582], [-9.746, 7.797, 9.582], [-4.288, 6.238, 9.582], [1.17, 4.678, 9.582], [1.949, 1.949, 9.582], [-12.085, 15.984, 9.582], [-10.526, 10.526, 9.582], [-5.068, 8.966, 9.582], [-3.509, 3.509, 9.582], [-14.814, 16.763, 9.559], [-13.255, 11.306, 9.559], [-7.797, 9.746, 9.559], [-2.339, 8.187, 9.559], [-0.78, 2.729, 9.559], [0.78, 3.119, 7.296], [-13.255, 17.153, 7.296], [-11.695, 11.695, 7.296], [-6.238, 10.136, 7.296], [-4.678, 4.678, 7.296], [-15.984, 17.933, 7.296], [-14.424, 12.475, 7.296], [-8.966, 10.916, 7.296], [-3.509, 9.356, 7.296], [-1.949, 3.898, 7.296], [-1.17, 1.17, 7.296], [-15.204, 15.204, 7.296], [-9.746, 13.645, 7.296], [-8.187, 8.187, 7.296], [-2.729, 6.627, 7.296], [-17.933, 15.984, 7.0], [-12.475, 14.424, 7.0], [-10.916, 8.966, 7.0], [-5.458, 7.407, 7.0], [0.0, 5.848, 7.0]]}, "structure_after_dft": {"cell_A": [[3.898, 3.898, 0.0], [-19.492, 15.594, 0.0], [0.0, 0.0, 32.511]], "symbols": ["Bi", "Br", "Bi", "O", "O", "Br", "Bi", "Br", "Bi", "O", "O", "Br", "Bi", "Br", "Bi", "O", "O", "Br", "Bi", "Br", "Bi", "O", "O", "Br", "Bi", "Br", "Bi", "O", "O", "Br", "Bi", "Br", "Bi", "O", "O", "Br", "Bi", "Br", "Bi", "O", "O", "Br", "Bi", "Br", "Bi", "O", "O", "Br", "Bi", "Br", "Bi", "O", "O", "Br", "Pt", "Pt", "Pt", "Pt", "Pt", "Pt", "Pt", "Pt", "Pt", "Pt", "Pt", "Pt", "Pt", "Pt", "Pt", "Sn", "Sn", "Sn", "Sn", "Sn", "Pt", "Pt", "Pt", "Pt", "Pt", "Pt", "Pt", "Pt", "Pt", "Pt", "Pt", "Pt", "Pt", "Pt", "Pt", "Sn", "Sn", "Sn", "Sn", "Sn", "Pt", "Pt", "Pt", "Pt", "Pt", "Pt", "Pt", "Pt", "Pt", "Pt", "Pt", "Pt", "Pt", "Pt", "Pt", "Sn", "Sn", "Sn", "Sn", "Sn", "Pt", "Pt", "Pt", "Pt", "Pt", "Pt", "Pt", "Pt", "Pt", "Pt", "Pt", "Pt", "Pt", "Pt", "Pt", "Sn", "Sn", "Sn", "Sn", "Sn", "Pt", "Pt", "Pt", "Pt", "Pt", "Pt", "Pt", "Pt", "Pt", "Pt", "Pt", "Pt", "Pt", "Pt", "Pt", "Sn", "Sn", "Sn", "Sn", "Sn"], "positions_A": [[-20.389, 24.18, 23.962], [-18.44, 26.128, 25.552], [-18.436, 26.126, 21.466], [-20.382, 26.131, 22.709], [-18.442, 24.174, 22.709], [-20.372, 24.179, 19.878], [-16.489, 20.276, 23.966], [-14.542, 22.223, 25.555], [-14.54, 22.229, 21.466], [-16.497, 22.22, 22.712], [-14.54, 20.277, 22.716], [-16.506, 20.252, 19.864], [-16.491, 24.176, 23.964], [-14.546, 26.122, 25.553], [-14.536, 26.124, 21.456], [-16.493, 26.124, 22.714], [-14.545, 24.168, 22.714], [-16.518, 24.166, 19.885], [-12.585, 16.375, 23.958], [-10.633, 18.328, 25.548], [-10.649, 18.332, 21.454], [-12.58, 18.332, 22.71], [-10.64, 16.381, 22.698], [-12.563, 16.409, 19.846], [-12.588, 20.276, 23.963], [-10.635, 22.228, 25.552], [-10.642, 22.225, 21.46], [-12.591, 22.228, 22.71], [-10.633, 20.285, 22.71], [-12.574, 20.291, 19.897], [-8.692, 12.479, 23.947], [-6.747, 14.425, 25.54], [-6.741, 14.433, 21.437], [-8.698, 14.423, 22.696], [-6.746, 12.477, 22.698], [-8.728, 12.462, 19.827], [-8.689, 16.378, 23.949], [-6.741, 18.322, 25.542], [-6.74, 18.33, 21.45], [-8.688, 18.33, 22.704], [-6.746, 16.37, 22.694], [-8.696, 16.361, 19.886], [-4.794, 8.585, 23.956], [-2.844, 10.54, 25.546], [-2.845, 10.53, 21.445], [-4.789, 10.536, 22.7], [-2.84, 8.59, 22.705], [-4.782, 8.62, 19.854], [-4.797, 12.483, 23.95], [-2.846, 14.433, 25.542], [-2.842, 14.425, 21.454], [-4.798, 14.428, 22.692], [-2.84, 12.488, 22.703], [-4.781, 12.47, 19.875], [-14.04, 14.073, 16.473], [-8.599, 12.474, 16.49], [-7.022, 7.033, 16.48], [-1.572, 5.485, 16.478], [-0.012, 0.007, 16.482], [-11.321, 13.281, 16.474], [-9.772, 7.813, 16.474], [-4.302, 6.263, 16.473], [1.147, 4.696, 16.474], [-16.784, 14.833, 16.474], [-12.084, 16.004, 16.486], [-10.562, 10.529, 16.478], [-5.084, 8.985, 16.484], [-3.514, 3.517, 16.481], [-17.573, 17.556, 16.474], [-13.266, 11.328, 16.655], [-7.82, 9.753, 16.651], [-2.342, 8.207, 16.654], [-0.796, 2.739, 16.654], [-14.834, 16.785, 16.651], [-13.255, 17.153, 14.152], [-11.695, 11.695, 14.152], [-6.238, 10.136, 14.152], [-4.678, 4.678, 14.152], [0.78, 3.119, 14.152], [-14.424, 12.475, 14.152], [-8.966, 10.916, 14.152], [-3.509, 9.356, 14.152], [-1.949, 3.898, 14.152], [-15.984, 17.933, 14.152], [-15.204, 15.204, 14.152], [-9.746, 13.645, 14.152], [-8.187, 8.187, 14.152], [-2.729, 6.627, 14.152], [-1.17, 1.17, 14.152], [-12.475, 14.424, 14.237], [-10.916, 8.966, 14.237], [-5.458, 7.407, 14.237], [0.0, 5.848, 14.237], [-17.933, 15.984, 14.237], [-16.374, 16.374, 11.842], [-10.916, 14.814, 11.842], [-9.356, 9.356, 11.842], [-3.898, 7.797, 11.842], [-2.339, 2.339, 11.842], [-13.645, 15.594, 11.842], [-12.085, 10.136, 11.842], [-6.627, 8.577, 11.842], [-1.17, 7.017, 11.842], [0.39, 1.559, 11.842], [-14.424, 18.323, 11.842], [-12.865, 12.865, 11.842], [-7.407, 11.306, 11.842], [-5.848, 5.848, 11.842], [-0.39, 4.288, 11.842], [-15.594, 13.645, 11.836], [-10.136, 12.085, 11.836], [-4.678, 10.526, 11.836], [-3.119, 5.068, 11.836], [2.339, 3.509, 11.836], [0.0, 0.0, 9.531], [-14.034, 14.034, 9.531], [-8.577, 12.475, 9.531], [-7.017, 7.017, 9.531], [-1.559, 5.458, 9.531], [-16.763, 14.814, 9.531], [-11.306, 13.255, 9.531], [-9.746, 7.797, 9.531], [-4.288, 6.238, 9.531], [1.17, 4.678, 9.531], [1.949, 1.949, 9.531], [-12.085, 15.984, 9.531], [-10.526, 10.526, 9.531], [-5.068, 8.966, 9.531], [-3.509, 3.509, 9.531], [-14.814, 16.763, 9.461], [-13.255, 11.306, 9.461], [-7.797, 9.746, 9.461], [-2.339, 8.187, 9.461], [-0.78, 2.729, 9.461], [0.78, 3.119, 7.224], [-13.255, 17.153, 7.224], [-11.695, 11.695, 7.224], [-6.238, 10.136, 7.224], [-4.678, 4.678, 7.224], [-15.984, 17.933, 7.224], [-14.424, 12.475, 7.224], [-8.966, 10.916, 7.224], [-3.509, 9.356, 7.224], [-1.949, 3.898, 7.224], [-1.17, 1.17, 7.224], [-15.204, 15.204, 7.224], [-9.746, 13.645, 7.224], [-8.187, 8.187, 7.224], [-2.729, 6.627, 7.224], [-17.933, 15.984, 6.958], [-12.475, 14.424, 6.958], [-10.916, 8.966, 6.958], [-5.458, 7.407, 6.958], [0.0, 5.848, 6.958]]}}], "run_times": ["starting structure from the learned potential PET-MAD, 2 runs (134 to 154 atoms): 76 to 103 s each on 16 vCPUs (AMD EPYC).", "r²SCAN+rVV10 relaxation in our DFT code, 2 runs (134 to 154 atoms): 2,571 to 3,829 s each on 60 vCPUs (AMD EPYC).", "r²SCAN+rVV10 single point in our DFT code, 2 runs (134 to 154 atoms): 285 to 1,075 s each on 60 vCPUs (AMD EPYC, Intel Xeon).", "r²SCAN+rVV10 single points on the whole and its two parts in our DFT code, 2 runs (134 to 154 atoms): 617 to 1,769 s each on 60 vCPUs (AMD EPYC, Intel Xeon).", "HSE06 run on the free sheet of BiOBr for its spin–orbit shifts, without the coupling, started from r²SCAN, in our DFT code (6 atoms): 557 s on 16 vCPUs (Intel Xeon).", "HSE06 run on the free sheet of BiOBr for its spin–orbit shifts, with the coupling, started from r²SCAN, in our DFT code (6 atoms): 3,389 s on 16 vCPUs (Intel Xeon)."]}